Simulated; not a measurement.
{"series": "Ions by the loss of NMe2 from BH₃₋ₙ(NMe2)ₙ, in the gas", "what_changes": "the number of H ligands that NMe2 replaces, n", "about": "These values are gathered from the members' own records, and the series may have further members that aren't given here. A pair of members is compared in the methods that have both. The methods disagree on it if two put it in opposite orders, each by more than any stated margin, and it's otherwise too close to tell if one is within that margin. Signs are counted likewise. A percentage is null where the mean size is within the margin. Agreement between methods doesn't show that they're right.", "quantities": [{"quantity": "the threshold at 0 K of dissociative attachment, with the electron on what is lost, in eV", "methods_and_checks": ["A threshold is the least energy that an electron has to bring for the parts at rest, with no barrier or resonance calculated, and a negative one means that the step gives out energy. Single points in PySCF, in a triple-zeta basis with diffuse functions (quadruple zeta for CCSD(T)), on ωB97X-D3(BJ) structures, with a shared spin–orbit shift and, unless the value is vertical, zero-point energy. A member may never have been made. Each ion has the lowest form that any start reached. Other isomers weren't searched for, and may lie lower. Thresholds of attachment aren't checked against measurements."], "members": [{"member": "e⁻ + BH2(NMe2) → BH2 + NMe2⁻", "ωB97M-V": 5.23, "PBE0-D3(BJ)": 5.12, "r²SCAN-D4": 4.92, "B2GP-PLYP-D3(BJ)": 5.14, "CCSD(T)": 5.17}, {"member": "e⁻ + BH(NMe2)2 → BH(NMe2) + NMe2⁻", "ωB97M-V": 4.39, "PBE0-D3(BJ)": 4.24, "r²SCAN-D4": 4.02, "B2GP-PLYP-D3(BJ)": 4.29, "CCSD(T)": 4.3}], "agreement": {"margin": 0.05, "all methods": {"on_each_member's_sign": {"agree": 2, "disagree": 0}, "on_each_pair's_order": {"agree": 1, "disagree": 0}}, "PBE0-D3(BJ) against ωB97M-V": {"on_each_member's_sign": {"agree": 2, "disagree": 0}, "on_each_pair's_order": {"agree": 1, "disagree": 0}, "mean_difference": -0.13, "mean_absolute_difference_as_percent_of_the_mean_size": 2.7, "mean_absolute_difference_in_changes_between_members_as_percent_of_their_mean_size": 4.8}, "r²SCAN-D4 against ωB97M-V": {"on_each_member's_sign": {"agree": 2, "disagree": 0}, "on_each_pair's_order": {"agree": 1, "disagree": 0}, "mean_difference": -0.34, "mean_absolute_difference_as_percent_of_the_mean_size": 7.1, "mean_absolute_difference_in_changes_between_members_as_percent_of_their_mean_size": 7.1}, "B2GP-PLYP-D3(BJ) against ωB97M-V": {"on_each_member's_sign": {"agree": 2, "disagree": 0}, "on_each_pair's_order": {"agree": 1, "disagree": 0}, "mean_difference": -0.095, "mean_absolute_difference_as_percent_of_the_mean_size": 2.0, "mean_absolute_difference_in_changes_between_members_as_percent_of_their_mean_size": 1.2}, "CCSD(T) against ωB97M-V": {"on_each_member's_sign": {"agree": 2, "disagree": 0}, "on_each_pair's_order": {"agree": 1, "disagree": 0}, "mean_difference": -0.075, "mean_absolute_difference_as_percent_of_the_mean_size": 1.6, "mean_absolute_difference_in_changes_between_members_as_percent_of_their_mean_size": 3.6}}}, {"quantity": "the threshold at 0 K of dissociative ionisation, in eV", "methods_and_checks": ["A threshold is the least energy that an electron has to bring for the parts at rest, with no barrier or resonance calculated, and a negative one means that the step gives out energy. Single points in PySCF, in a triple-zeta basis with diffuse functions (quadruple zeta for CCSD(T)), on ωB97X-D3(BJ) structures, with a shared spin–orbit shift and, unless the value is vertical, zero-point energy. A member may never have been made. Each ion has the lowest form that any start reached. Other isomers weren't searched for, and may lie lower. The check that follows covers only the members that are marked as within it. On 16 measured thresholds of dissociative ionisation (of halomethanes, three hydrides and three carbonyls), ωB97M-V is off by a mean of 0.25 eV (2.1%), which passes the limit of 3% that was set beforehand, as do its trends."], "members": [{"member": "e⁻ + BH2(NMe2) → BH2⁺ + NMe2 + 2 e⁻", "ωB97M-V": 13.85, "PBE0-D3(BJ)": 13.94, "r²SCAN-D4": 13.87, "B2GP-PLYP-D3(BJ)": 13.81, "CCSD(T)": 13.89}, {"member": "e⁻ + BH(NMe2)2 → BH(NMe2)⁺ + NMe2 + 2 e⁻", "ωB97M-V": 11.1, "PBE0-D3(BJ)": 11.12, "r²SCAN-D4": 10.98, "B2GP-PLYP-D3(BJ)": 11.06, "CCSD(T)": 11.19}], "agreement": {"margin": 0.05, "all methods": {"on_each_member's_sign": {"agree": 2, "disagree": 0}, "on_each_pair's_order": {"agree": 1, "disagree": 0}}, "PBE0-D3(BJ) against ωB97M-V": {"on_each_member's_sign": {"agree": 2, "disagree": 0}, "on_each_pair's_order": {"agree": 1, "disagree": 0}, "mean_difference": 0.055, "mean_absolute_difference_as_percent_of_the_mean_size": 0.4, "mean_absolute_difference_in_changes_between_members_as_percent_of_their_mean_size": 2.5}, "r²SCAN-D4 against ωB97M-V": {"on_each_member's_sign": {"agree": 2, "disagree": 0}, "on_each_pair's_order": {"agree": 1, "disagree": 0}, "mean_difference": -0.05, "mean_absolute_difference_as_percent_of_the_mean_size": 0.6, "mean_absolute_difference_in_changes_between_members_as_percent_of_their_mean_size": 5.1}, "B2GP-PLYP-D3(BJ) against ωB97M-V": {"on_each_member's_sign": {"agree": 2, "disagree": 0}, "on_each_pair's_order": {"agree": 1, "disagree": 0}, "mean_difference": -0.04, "mean_absolute_difference_as_percent_of_the_mean_size": 0.3, "mean_absolute_difference_in_changes_between_members_as_percent_of_their_mean_size": 0.0}, "CCSD(T) against ωB97M-V": {"on_each_member's_sign": {"agree": 2, "disagree": 0}, "on_each_pair's_order": {"agree": 1, "disagree": 0}, "mean_difference": 0.065, "mean_absolute_difference_as_percent_of_the_mean_size": 0.5, "mean_absolute_difference_in_changes_between_members_as_percent_of_their_mean_size": 1.8}}}, {"quantity": "the threshold at 0 K of dissociative attachment, with the electron on what remains, in eV", "methods_and_checks": ["A threshold is the least energy that an electron has to bring for the parts at rest, with no barrier or resonance calculated, and a negative one means that the step gives out energy. Single points in PySCF, in a triple-zeta basis with diffuse functions (quadruple zeta for CCSD(T)), on ωB97X-D3(BJ) structures, with a shared spin–orbit shift and, unless the value is vertical, zero-point energy. A member may never have been made. Each ion has the lowest form that any start reached. Other isomers weren't searched for, and may lie lower. Thresholds of attachment aren't checked against measurements."], "members": [{"member": "e⁻ + BH2(NMe2) → BH2⁻ + NMe2", "note": "The singlet of BH2⁻ lies too close to its triplet to be sure of its spin.", "ωB97M-V": 5.43, "PBE0-D3(BJ)": 5.11, "r²SCAN-D4": 4.84, "B2GP-PLYP-D3(BJ)": 5.46, "CCSD(T)": 5.42}, {"member": "e⁻ + BH(NMe2)2 → BH(NMe2)⁻ + NMe2", "ωB97M-V": 4.9, "PBE0-D3(BJ)": 4.85, "r²SCAN-D4": 4.68, "B2GP-PLYP-D3(BJ)": 4.97, "CCSD(T)": 4.86}], "agreement": {"margin": 0.05, "all methods": {"on_each_member's_sign": {"agree": 2, "disagree": 0}, "on_each_pair's_order": {"agree": 1, "disagree": 0}}, "PBE0-D3(BJ) against ωB97M-V": {"on_each_member's_sign": {"agree": 2, "disagree": 0}, "on_each_pair's_order": {"agree": 1, "disagree": 0}, "mean_difference": -0.185, "mean_absolute_difference_as_percent_of_the_mean_size": 3.6, "mean_absolute_difference_in_changes_between_members_as_percent_of_their_mean_size": 50.9}, "r²SCAN-D4 against ωB97M-V": {"on_each_member's_sign": {"agree": 2, "disagree": 0}, "on_each_pair's_order": {"agree": 1, "disagree": 0}, "mean_difference": -0.405, "mean_absolute_difference_as_percent_of_the_mean_size": 7.8, "mean_absolute_difference_in_changes_between_members_as_percent_of_their_mean_size": 69.8}, "B2GP-PLYP-D3(BJ) against ωB97M-V": {"on_each_member's_sign": {"agree": 2, "disagree": 0}, "on_each_pair's_order": {"agree": 1, "disagree": 0}, "mean_difference": 0.05, "mean_absolute_difference_as_percent_of_the_mean_size": 1.0, "mean_absolute_difference_in_changes_between_members_as_percent_of_their_mean_size": 7.5}, "CCSD(T) against ωB97M-V": {"on_each_member's_sign": {"agree": 2, "disagree": 0}, "on_each_pair's_order": {"agree": 1, "disagree": 0}, "mean_difference": -0.025, "mean_absolute_difference_as_percent_of_the_mean_size": 0.5, "mean_absolute_difference_in_changes_between_members_as_percent_of_their_mean_size": 5.7}}}]}